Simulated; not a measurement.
{"formula": "Cr2MnZnN", "space_group": "Amm2", "property": "orbital make-up of the electronic states", "method": {"name": "r²SCAN, with Löwdin's projections of the states", "program": "our DFT code", "known_error": "In our tests on 61 crystals, our DFT code and VASP agreed within 0.05 eV on a centre and 1 point on a share nine times in ten, but another choice of orbitals often changes a share by 10 to 60% of itself, and typically moves a centre by 0.1 eV, or by 0.3 for an early metal's d and 0.7 for a metal's p."}, "notes": ["Our DFT code projects the states on free atoms' orbitals, made orthogonal by Löwdin's method, and our own script averages over energy, so counts and shares are approximate.", "A shell's centre is the mean energy of the middle 80% of its filled states, over all its element's atoms, and its marks are the means around their 10% and 90% points. Its count includes its share of the bonds, so a formally empty shell has one too.", "What a shell has below the lowest energy that is counted, as in the 2s bands of N, O and F, is left out, so its count can be short.", "In our tests against measurement (in arXiv:1505.05245 and arXiv:2007.11150), r²SCAN put the d states of Zn and Cd 1.6 to 3.2 eV too high.", "Energies are from the Fermi level, and states are counted down to −12 eV, or −17 for Zn 3d. A shell may have gaps between its marks, so its centre is a mean and needn't be a level. Weight in a distant band can pull a mark far out, and the centre too.", "Densities of states are of both spins, and are converged to about 5%, except beside narrow peaks and in dips. Those at the Fermi level are averaged over about 0.1 eV, so beside a steep edge they take in its tail.", "The rest of the states lies in shells that aren't named, such as most elements' outer s, or in no orbital, as between the atoms. Most metals' empty p shells aren't projected on, so their neighbours' counts and shares take in part of that weight.", "The remaining notes are on the crystal's structure and ground state.", "r²SCAN can give a metal moments that are too large, or that the real one lacks, and can choose the wrong order.", "r²SCAN's large moments on Cr made several metals' volumes over 5% too large in our tests.", "r²SCAN puts the magnetic metals Cr, Fe and Co too low in energy beside many of their compounds, so this crystal's energy above the hull may be too high."], "caution": "The crystal's structure or ground state is in some doubt; see the notes after the results.", "values": {"filled_shells": {"Cr 3d": {"electrons_per_atom": 5.0, "centre_eV": -2.54, "lower_mark_eV": -5.9, "upper_mark_eV": -1.0}, "Mn 3d": {"electrons_per_atom": 5.5, "centre_eV": -3.29, "lower_mark_eV": -5.9, "upper_mark_eV": -1.4}, "Zn 3d": {"electrons_per_atom": 9.9, "centre_eV": -7.58, "lower_mark_eV": -7.8, "upper_mark_eV": -7.3}, "N 2p": {"electrons_per_atom": 4.3, "centre_eV": -6.21, "lower_mark_eV": -7.9, "upper_mark_eV": -3.2}}, "states_at_the_fermi_level_per_eV_per_atom": 0.19, "mean_states_per_eV_per_atom_in_ranges_from_the_fermi_level": {"−1.5 to 0 eV": 0.46, "−0.3 to 0 eV": 0.23, "0 to 0.3 eV": 0.34, "0 to 1.5 eV": 0.7}, "shares_at_the_fermi_level_percent": {"Cr 3d": 59, "Mn 3d": 17, "N 2p": 5, "the rest": 20}, "states_at_the_fermi_level_per_eV_per_atom_of_its_element": {"Cr 3d": 0.28, "Mn 3d": 0.16, "Zn 3d": 0.004, "N 2p": 0.043}}, "structure": {"cell": {"a": 3.957, "b": 5.778, "c": 5.484}, "sites": [["Cr", "4d", 0, 0.2482, 0], ["Mn", "2b", 0.5, 0, 0.2237], ["Zn", "2b", 0.5, 0, 0.735], ["N", "2a", 0, 0, 0.2525]], "relaxed_in": "r²SCAN", "starting_structure": "a calculated one from the Alexandria database"}, "ground_state": {"method": "r²SCAN", "program": "our DFT code", "energy_above_hull_meV_per_atom": 48, "magnetic_order": "antiferromagnetic"}, "notes_on_the_results": {"notes": ["Within 1.5 eV of the Fermi level the density of states, per eV and atom and averaged over about 0.1 eV, is highest (1.08) at +0.75 eV. It stays above half of that from +0.28 to +1.13 eV. Within 1.5 eV of the Fermi level it is lowest (0.19) at the Fermi level.", "The remaining notes are on the crystal's structure and ground state.", "The crystal's relaxation began in space group P4/mmm with 5 atoms in the primitive cell, and didn't keep that symmetry.", "The ground state's bands, in r²SCAN, touch or overlap only slightly, and that functional can close a real gap."]}, "run_times": {"this_property": ["Our DFT code, r²SCAN single point with density of states (10 atoms, 378 k-points, 2,448-point k-mesh for the density of states, spin-polarised): 2.2 min on 16 vCPUs (AMD EPYC)."]}}